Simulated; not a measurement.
{"formula": "La2Rh2Sb", "space_group": "P4/mbm", "property": "Bader charges", "method": {"name": "r²SCAN, with Bader's analysis of the density", "program": "our DFT code", "known_error": "In our tests on over 100 crystals, our DFT code's and VASP's mean charges of an element differed by 0.01 e in the median, and by about 0.3 e at most, in perchlorates, where our DFT code's match a calculation with all the electrons."}, "notes": ["A Bader charge is not an oxidation state: in a salt it's usually smaller, and in an alloy it also counts how the atoms share the space.", "Our own script averages the atoms' charges, and gives any maximum of the density on a bond between two like atoms of a non-metal or metalloid to those atoms.", "Electrons between the atoms, as in an electride, count as an atom's unless the density has a maximum there.", "The values leave out spin–orbit coupling."], "values": {"mean_charges_e": {"La": 1.39, "Rh": -1.03, "Sb": -0.72}, "mean_basin_volumes_Å3": {"La": 21.1, "Rh": 22.5, "Sb": 29.1}}, "structure": {"cell": {"a": 7.541, "c": 4.087}, "sites": [["La", "4g", 0.1771, 0.6771, 0], ["Rh", "4h", 0.3655, 0.8655, 0.5], ["Sb", "2b", 0, 0, 0.5]], "relaxed_in": "r²SCAN", "starting_structure": "a calculated one from the Alexandria database"}, "ground_state": {"method": "r²SCAN", "program": "our DFT code", "energy_above_hull_meV_per_atom": 128, "magnetic_order": "none"}, "notes_on_the_results": {"notes": ["The remaining notes are on the crystal's structure and ground state.", "Another structure of this formula, one from Alexandria in space group Immm, lies 60 meV per atom below the crystal."]}, "run_times": {"this_property": ["Our DFT code, r²SCAN single point with Bader charges (10 atoms, 384 k-points): 39 s on 4 vCPUs (Intel Xeon)."]}}